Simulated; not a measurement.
{"formula": "YRh3P2", "space_group": "C2/m", "property": "relaxed structure and formation energy", "method": {"name": "r²SCAN", "program": "dft", "known_error": "On compounds other than oxides and halides in our tests, it missed measured formation enthalpies by 0.06 eV per atom and volumes by 1.6% on average. Its competing phases and elements may have used any of our builds. Put on one zero, their energies agreed within 0.13 meV per atom in nine of ten, but about one magnetic run in fifty ended in another state."}, "notes": ["A learned potential took the relaxation's first steps, and DFT finished it. No distortion of lower symmetry was looked for, except any that an order of spins or orbitals brings, so the crystal may be unstable against one.", "The hull is built from a list of measured and predicted phases of these elements, in the same method. Most of those were relaxed by a learned potential and then loosely by DFT, which in a few left the potential's cell as it was.", "In our tests the cohesive energies of 22 transition metals missed by 0.4 eV per atom on average, and a compound carries its elements' errors in proportion.", "The states at the Fermi level are averaged over about 0.1 eV.", "A label such as Y1 counts that element's sites, in the structure's order.", "The formation energy is relative to hcp Y (ferromagnetic in r²SCAN, unlike the real metal; the moments lower that metal by about 40 meV per Y atom), fcc Rh and black P (measured enthalpies usually start from red P or else from white P, which lies higher)."], "values": {"formation_energy_eV_per_atom": -1.161, "energy_above_hull_meV_per_atom": 13, "cohesive_energy_eV_per_atom": 5.7, "band_gap_eV": 0.0, "states_at_fermi_level_per_eV_per_atom": 0.28, "unenhanced_sommerfeld_coefficient_mJ_per_K2_per_mol_of_atoms": 0.65, "density_g_per_cm3": 8.28, "volume_Å3_per_atom": 15.36, "magnetic_order": "none", "dimensions_of_bonding": 3, "is_polar": false, "nearest_neighbours_Å": {"Rh–P": 2.25, "Y–P": 2.92, "Y–Rh": 2.98}, "neighbours": {"Y1": "6 Rh (2 at 2.98 and 4 at 3.04 Å) and 6 P (2 at 2.99 and 4 at 3.07 Å) [YP₆ octahedron, angles 78 to 102°]", "Y2": "6 P (2 at 2.92, 2 at 2.97 and 2 at 3.08 Å) and 9 Rh at 3.01 to 3.35 Å [YP₆ trigonal prism]", "Rh1": "4 P (2 at 2.34 and 2 at 2.56 Å), 4 Rh at 2.76 Å and 4 Y at 3.21 Å", "Rh2": "4 P (2 at 2.35 and 2 at 2.53 Å), 5 Rh (1 at 2.73, 2 at 2.76 and 2 at 2.79 Å) and 2 Y at 2.98 and 3.01 Å", "Rh3": "4 P (1 at 2.25, 1 at 2.42 and 2 at 2.49 Å), 5 Rh (1 at 2.73, 2 at 2.74 and 2 at 2.75 Å) and 3 Y (2 at 3.02 and 1 at 3.35 Å) [RhP₄ tetrahedron, uneven bonds, angles 101 to 120°]", "Rh4": "4 P (1 at 2.30, 1 at 2.32 and 2 at 2.55 Å), 3 Rh (1 at 2.77 and 2 at 2.91 Å) and 2 Y at 3.08 Å [RhP₄ tetrahedron, uneven bonds, angles 98 to 117°]", "Rh5": "4 P (1 at 2.31, 2 at 2.43 and 1 at 2.67 Å), 5 Rh (2 at 2.75, 1 at 2.77 and 2 at 2.79 Å) and 3 Y (2 at 3.04 and 1 at 3.27 Å)", "P1": "6 Rh at 2.32 to 2.55 Å and 3 Y (1 at 2.99 and 2 at 3.08 Å)", "P2": "7 Rh at 2.25 to 2.53 Å and 2 Y at 2.97 Å", "P3": "5 Rh at 2.30 to 2.67 Å and 4 Y (2 at 2.92 and 2 at 3.07 Å)"}, "shortest_distances_of_other_pairs_Å": {"Y–Y": 3.85}, "lowest_mixture_of_other_formulas": [{"formula": "Y6Rh20P13", "space_group": "P-3", "share_of_atoms": 0.929, "formation_energy_eV_per_atom": -1.153, "structure_is_by_analogy": true}, {"formula": "YRh2P", "space_group": "Cmcm", "share_of_atoms": 0.048, "formation_energy_eV_per_atom": -1.176, "structure_is_by_analogy": true}, {"formula": "YP", "space_group": "Fm-3m", "share_of_atoms": 0.024, "formation_energy_eV_per_atom": -1.872, "structure_is_from": "the Materials Project"}], "energy_above_that_mixture_meV_per_atom": 11}, "structure": {"cell": {"a": 15.686, "b": 3.849, "c": 9.601, "beta": 107.49}, "sites": [["Y", "2a", 0, 0, 0], ["Y", "4i", 0.1541, 0, 0.6929], ["Rh", "2d", 0, 0.5, 0.5], ["Rh", "4i", 0.0408, 0, 0.324], ["Rh", "4i", 0.2226, 0, 0.3942], ["Rh", "4i", 0.3227, 0, 0.048], ["Rh", "4i", 0.3724, 0, 0.7943], ["P", "4i", 0.1988, 0, 0.1333], ["P", "4i", 0.3626, 0, 0.5491], ["P", "4i", 0.4605, 0, 0.2214]], "relaxed_in": "r²SCAN", "before_relaxation": {"source": "a calculated one from the Alexandria database", "space_group": "C2/m", "cell": {"a": 15.808, "b": 3.876, "c": 9.659, "beta": 107.75}, "sites": [["Y", "2a", 0, 0, 0], ["Y", "4i", 0.1543, 0, 0.6925], ["Rh", "2d", 0, 0.5, 0.5], ["Rh", "4i", 0.0401, 0, 0.3239], ["Rh", "4i", 0.2224, 0, 0.3936], ["Rh", "4i", 0.3221, 0, 0.0465], ["Rh", "4i", 0.3736, 0, 0.7949], ["P", "4i", 0.198, 0, 0.1322], ["P", "4i", 0.3628, 0, 0.5489], ["P", "4i", 0.4598, 0, 0.2212]]}}, "notes_on_the_results": {"notes": ["Through its 6 P, Y1 shares edges with 4 Y and 10 Rh, and corners with 8 Y (Y–P–Y 138 to 152°) and 12 Rh. Through its 6 P, Y2 shares faces with 2 Y, edges with 1 Y and 11 Rh, and corners with 4 Y (Y–P–Y 138 to 152°) and 14 Rh. Through its 4 P, each Rh shares edges with 3 to 5 Y and 3 to 7 Rh, and corners with 3 to 6 Y and 6 to 13 Rh (Rh–P–Rh 98 to 145°).", "The crystal lies 13 meV per atom above another structure of this formula, one built by analogy with a form of YCo₃P₂, in space group Pmmn. That structure has a formation energy of −1.174 eV per atom and 15.3 Å³ per atom, and is listed with 36 atoms in its primitive cell. On its own mesh of k-points, that structure's gap is zero in r²SCAN.", "The relaxed crystal is itself among the listed phases, one from Alexandria.", "No lower state came from starting with parallel spins.", "Its electrons could fill whole bands, but these overlap the next by at least 1.01 eV."]}, "run_times": {"relaxation_and_ground_state": ["The learned potential PET-MAD, first guess at the structure, which DFT may not use (18 atoms): 15 s on 4 vCPUs (Intel Xeon).", "r²SCAN single point, 5 runs (18 atoms): from 16 s (120 k-points, light settings) to 2.5 min (375 k-points) on 4 vCPUs, summing to 4.0 min.", "r²SCAN relaxation (18 atoms, 144 k-points, 6 steps): 4 s on one H100 GPU.", "r²SCAN single point with band energies (18 atoms, 180 k-points, bands at 277 k-points): 1.8 min on 4 vCPUs (Intel Xeon 6975P-C).", "Together these used 24 vCPU-minutes and 4 s of an H100."]}}